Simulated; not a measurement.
{"formula": "Ba2TiO3(TeO3)", "space_group": "R3", "property": "electric field gradients and quadrupole couplings", "method": {"name": "r²SCAN", "program": "dft", "known_error": "In our tests on 74 crystals, 83 quadrupole couplings of various elements lay typically 10% from the measured ones, and within 25% four times in five, though small ones can be far off."}, "notes": ["The gradients are for atoms at rest. Vzz is the tensor's principal value of largest size. A coupling is the size of eQVzz/h, for the isotope's tabulated quadrupole moment Q (Stone, IAEA, INDC(NDS)-0833, 2021). A site's number counts its element's sites in the structure's order.", "Spin–orbit coupling is left out, which can move the gradients at and beside Te. In our tests it moved some heavy elements' by next to nothing, and Bi's in Bi₂Se₃ by over half.", "The remaining notes are on the crystal's structure and ground state.", "The gap in r²SCAN is typically 20 to 30% too narrow, by our tests."], "values": {"sites": {"Ba1": {"Vzz_1e21_V_per_m2": 3.9, "asymmetry": 0.0, "isotope": "137Ba", "quadrupole_coupling_size_MHz": 22.2, "highest_NQR_line_MHz": 11.1}, "Ba2": {"Vzz_1e21_V_per_m2": 3.05, "asymmetry": 0.0, "isotope": "137Ba", "quadrupole_coupling_size_MHz": 17.4, "highest_NQR_line_MHz": 8.7}, "Ti": {"Vzz_1e21_V_per_m2": 3.59, "asymmetry": 0.0, "Vzz_axis": "along c", "isotope": "49Ti", "quadrupole_coupling_size_MHz": 21.4, "highest_NQR_line_MHz": 4.59}, "Te": {"Vzz_1e21_V_per_m2": -26.1, "asymmetry": 0.0}, "O1": {"Vzz_1e21_V_per_m2": 8.75, "asymmetry": 0.05, "isotope": "17O", "quadrupole_coupling_size_MHz": 5.42, "highest_NQR_line_MHz": 1.62}, "O2": {"Vzz_1e21_V_per_m2": 1.54, "asymmetry": 0.25, "isotope": "17O", "quadrupole_coupling_size_MHz": 0.952, "highest_NQR_line_MHz": 0.282}}}, "structure": {"cell": {"a": 5.92, "c": 15.01}, "sites": [["Ba", "3a", 0, 0, 0], ["Ba", "3a", 0, 0, 0.4925], ["Ti", "3a", 0, 0, 0.7446], ["Te", "3a", 0, 0, 0.2422], ["O", "9b", 0.1521, 0.8125, 0.842], ["O", "9b", 0.1506, 0.3578, 0.3545]], "relaxed_in": "r²SCAN", "starting_structure": "a calculated one from the Alexandria database"}, "ground_state": {"method": "r²SCAN", "program": "dft", "energy_above_hull_meV_per_atom": 102, "magnetic_order": "none"}, "run_times": {"this_property": ["r²SCAN single point with electric field gradients (10 atoms, 320 k-points): 19 s on 4 vCPUs (AMD EPYC)."]}}